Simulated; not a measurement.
{"formula": "Hf2GaC", "space_group": "P6_3/mmc", "property": "electron–phonon coupling and superconductivity", "method": {"name": "Harmonic phonons and their coupling to the electrons by linear response in PBEsol, with spin–orbit coupling, and then the isotropic Eliashberg equations, with an assumed μ* of 0.13, the conventional value (arXiv:cond-mat/9604124), which we take at the phonons' root mean square energy", "program": "dft", "known_error": "In our tests on 11 heavy superconductors it gave 0.4 to 3.4 times the measured transition temperatures, and typically 0.8 times."}, "notes": ["The mesh of phonons stands for a supercell 13 Å wide. The electrons' smearing of 0.4 eV, with which the phonons were calculated, can hide a weak charge-density wave. For the sums over the Fermi surface, the phonons and their coupling were interpolated onto a much denser mesh.", "With an eighth of the points on the mesh for the Fermi surface, λ comes out within 1%. The full mesh's density of states is within 3% of the converged one. The phonons' own mesh wasn't refined. At q = (0, 0, 0.5) and q = (0.5, 0, 0.5) in the reciprocal axes of the cell that is given, where a distortion would double the primitive cell, the phonons are merely interpolated, so an instability there could be missed.", "A transition temperature of zero means that none was found down to 0.1 K.", "It's in PBEsol since we don't run r²SCAN's linear response with spin–orbit coupling."], "caution": "Some of these results are doubtful; see the notes after them.", "values": {"electron_phonon_coupling_lambda": 0.25, "lambda_by_the_element_that_moves": {"Hf": 0.12, "Ga": 0.1, "C": 0.03}, "three_lowest_branches_share_of_lambda_percent": 33, "most_strongly_coupled_share_of_the_zone_that_gives_half_of_lambda_percent": 36, "superconducting_temperature_K": 0.0, "superconducting_temperature_at_other_mu_star_K": {"0.10": 0, "0.16": 0}, "superconducting_temperature_anisotropic_K": 0.0, "sommerfeld_coefficient_with_phonon_enhancement_mJ_per_K2_per_mol_of_formula_units": 3.2, "states_of_both_spins_at_fermi_level_per_eV_per_atom": 0.27, "plasma_energy_eV": 4.1, "root_mean_square_fermi_speed_1e6_m_per_s": 0.61, "coupling_weighted_logarithmic_mean_phonon_energy_meV": 16, "coupling_weighted_root_mean_square_phonon_energy_meV": 28, "lambda_times_mean_square_phonon_energy_meV2": 200, "phonon_energy_below_which_half_of_lambda_lies_meV": 16, "highest_phonon_energy_meV": 80}, "structure": {"cell": {"a": 3.279, "c": 13.929}, "sites": [["Hf", "4f", "1/3", "2/3", 0.5894], ["Ga", "2c", "1/3", "2/3", 0.25], ["C", "2a", 0, 0, 0]], "relaxed_in": "r²SCAN", "starting_structure": "a calculated one, made by putting other elements into a structure from the Materials Project or the Crystallography Open Database and relaxing it with the learned potential PET-OMat"}, "ground_state": {"method": "r²SCAN", "program": "dft", "energy_above_hull_meV_per_atom": 20, "magnetic_order": "none"}, "notes_on_the_results": {"notes": ["The values aren't for the structure given, but for the one to which it relaxes again in PBEsol without spin–orbit coupling, where its volume is 1.8% smaller."]}, "run_times": {"this_property": ["PBEsol single point, 2 runs (8 atoms): 5 s (98 k-points) and 7 s (900 k-points) on 4 vCPUs.", "PBEsol relaxation (8 atoms, 363 k-points, 6 steps): 9 s on 4 vCPUs (Intel Xeon 6975P-C).", "PBEsol+SOC DFPT electron–phonon coupling with its ground state, Boltzmann resistivity and Eliashberg equations (8 atoms, 432 k-points, 16-point q-mesh, 8,192-point fine k- and q-mesh): 45 min on 60 vCPUs (AMD EPYC).", "Together these used 45 vCPU-hours."]}}